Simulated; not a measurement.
{"formula": "BaNb2O6", "space_group": "C222_1", "property": "a calculation that gave no result", "of": {"calculation": "a search for hops in a learned potential", "settings": {"ion": "Ba", "by": "interstitial"}}, "method": {"name": "a search for hops in a learned potential, for the crystal as relaxed in r²SCAN", "program": "UPET 0.3.1, and the DFT code"}, "notes": ["The remaining notes are on the crystal's structure and ground state.", "A real form can lie above another if it is made at high pressure or temperature. DFT can also misrank two forms, as r²SCAN puts rutile above anatase, and hcp Co above bcc.", "In a wide-gap oxide of Ti, V, Nb, Ta, Mo or W, the gap in r²SCAN is typically 0 to 15% below the measured edge of absorption, by our tests."], "structure": {"cell": {"a": 7.821, "b": 12.28, "c": 10.34}, "sites": [["Ba", "4b", 0, 0.0735, 0.25], ["Ba", "4b", 0, 0.6304, 0.25], ["Nb", "8c", 0.2284, 0.3617, 0.0722], ["Nb", "8c", 0.2318, 0.1431, 0.9228], ["O", "4a", 0.1979, 0, 0], ["O", "4a", 0.8089, 0, 0], ["O", "8c", -0.0003, 0.3799, 0.4649], ["O", "8c", -0.0021, 0.1589, 0.6146], ["O", "8c", 0.2197, 0.201, 0.3914], ["O", "8c", 0.2147, 0.4189, 0.25], ["O", "8c", 0.2191, 0.2035, 0.1078]], "relaxed_in": "r²SCAN", "starting_structure": "a measured one from the Crystallography Open Database"}, "ground_state": {"method": "r²SCAN", "program": "dft", "energy_above_hull_meV_per_atom": 7, "magnetic_order": "none"}, "notes_on_the_results": {"notes": ["No barrier is given for interstitial Ba in all three directions, since the search in the learned potential failed to reach the saddle of a hop that may decide the barrier, and a second search, in PET-OMat, gave no sound path either. So DFT had no sound path to calculate. The search ran in the learned potential PET-MAD, in a supercell of 108 atoms that repeats every 10.3 Å, with the crystal's lattice held. The interstitial and its saddles were then relaxed again in a cell of 324 atoms (16.1 Å), whose energies are given. The potential has no notion of charge. The interstitial can rest in several forms. Form A is at (0.00, 0.26, 0.25), with 8 O at 2.49 to 2.61 Å, 4 Nb at 3.13 to 3.16 Å and 1 Ba at 3.04 Å. Form B, which is 1.24 eV higher, is at (0.50, 0.02, 0.13), with 6 O at 2.42 to 2.69 Å, 2 more O at 2.87 Å, 4 Nb at 3.16 to 3.37 Å and 1 Ba at 2.94 Å. Energies are counted from the interstitial's lowest form. The interstitial's lowest hops are one from form A to form B, in which 2 atoms move together, by 5.33 and 1.81 Å, with its saddle at 3.07 eV; one from form A to form B, in which 2 atoms move together, by 5.65 and 2.31 Å, at 3.62 eV; one from form A to form A, in which 2 atoms move together, by 5.47 and 2.31 Å, at 3.66 eV; one from form A to form B, in which 2 atoms move together, by 5.69 and 2.31 Å, at 3.67 eV; one from form A to form B, in which 2 atoms move together, by 4.36 and 4.23 Å, at 4.47 eV. Of 18 candidate hops, 6 were followed to a saddle. As the potential relaxes them, without DFT, the hops that it followed to a saddle cross the crystal in all three directions at 3.66 eV, which is at best an upper limit. That figure doesn't count as a value. Halfway along, and roughly relaxed by the potential in the smaller cell, 3 hops whose saddles weren't reached lie at 1.10 eV, 1.57 eV and 1.58 eV. The search broke down there, so that is no result. The search was then repeated with PET-OMat as the potential. As the potential relaxes them, without DFT, the hops that it followed to a saddle cross the crystal in all three directions at 3.97 eV, which is at best an upper limit. That figure doesn't count as a value. Halfway along, and roughly relaxed by the potential in the smaller cell, 3 hops whose saddles weren't reached lie at 2.16 eV, 2.43 eV and 3.37 eV. The search broke down there, so that is no result. Every barrier, place, length and energy here, but the perfect crystal's, comes from structures that the learned potential relaxed and DFT didn't. Fixed settings of the search for hops, unless a run says otherwise: BFGS relaxes the defect's forms to 0.015 eV/Å or for 150 steps, whichever comes first. Each hop is first relaxed halfway along, in up to 5 of the roomiest ways past the atoms in between. Only hops that may bear on a barrier, and a few more, get a band, by one of those ways. Another way gets one only if its middle lies below that band's top, so a lower way can be missed. A band starts with 5 to 9 images between its ends, and has springs of 1 eV/Å² and the improved tangent. FIRE moves it to 0.3 eV/Å or for 25 steps, and then, with its top image climbing and looser limits for the others, to 0.04 eV/Å or for 80 steps. A band that passes a resting place is split there. A top image that hasn't settled is then moved on its own, by BFGS. A hop is given up if its ends relax to other places, if over 0.12 eV/Å is left on its top image, or if an atom jumps over 2.2 Å between images. In a larger cell BFGS relaxes each form and saddle to 0.01 eV/Å or for 110 steps, with a saddle kept from moving along its unstable mode, or along its band if none is found. It counts as lost there if its fastest atom's distance to one of its 4 nearest neighbours changes by over 0.3 Å. Any band still running 120 minutes into the search is stopped, and so is any relaxation at 180 minutes. Fixed settings of the denser bands in PET-MAD: up to 12 hops that still have no saddle, and may decide the easiest path or the barrier that was asked for, get such bands from two starts, and keep the lower. Those have 7 to 35 images between their ends, whatever number the run has set, and springs of 5 eV/Å². FIRE moves them whole for up to 250 steps, and only then do their top images climb, by BFGS. They are given up 220 minutes into the search, and in this potential the search's other two limits on time are 180 minutes longer than usual. In the supercell the potential has 3.76 eV for the saddle that limits its own easiest path, and on the same structures, with no atom moved, a second potential, PET-OMat, has 4.05 eV.", "The remaining notes are on the crystal's structure and ground state.", "The crystal lies 7 meV per atom above another structure of this formula, a measured one (COD 1534920) in space group P2_1/c."]}, "run_times": {"this_calculation": ["The learned potential PET-MAD, relaxations and nudged elastic bands for an interstitial's hops, then single points of the smaller cell in PET-OMat (109 atoms, at least 6 paths, minima and saddles relaxed again with 325 atoms): 5.0 h on 16 vCPUs (AMD EPYC).", "The learned potential PET-OMat, relaxations and nudged elastic bands for an interstitial's hops, then single points of the smaller cell in PET-MAD (109 atoms, at least 11 paths, minima and saddles relaxed again with 325 atoms): 4.8 h on 16 vCPUs (AMD EPYC).", "Together these used 157 vCPU-hours."]}}